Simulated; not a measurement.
{"formula": "Tl2TeS3", "space_group": "Pnma", "property": "lattice thermal conductivity", "of": {"temperature_K": 300}, "method": {"name": "the phonons' Boltzmann equation with three-phonon, four-phonon and isotope scattering, and wave-like tunnelling between branches, on forces from r²SCAN+rVV10", "program": "The DFT code, phono3py 4.13 and FourPhonon 1.3, with our own scripts for the force constants", "known_error": "In our test of r²SCAN near 300 K on 7 crystals with such strongly damped phonons, it was typically a factor of 1.4 from the measured value, and mostly too low."}, "notes": ["The conductivity is a mean over directions, for the perfect lattice as it is at 0 K, whether or not that survives to this temperature.", "The force constants were fitted to the forces in 58 randomly displaced supercells, with Born charges found by perturbation theory with r²SCAN.", "The strongest bonds set the cubic forces' share, which says little of a loosely held atom.", "The carriers' medians are weighted by the heat that each mode carries, and that of the free path needn't be the product of the other two. These medians follow whichever modes still carry the heat, so more scattering can raise them.", "Branches are counted from the lowest at each wavevector.", "The phonons' mesh has 315 wavevectors, and a listed mode's share of the heat is that of all its equivalent wavevectors together. The modes nearest Γ also stand for the longer waves that the mesh misses, so their shares, and those of the lowest frequencies, depend on the mesh. The four-phonon rates are sampled at random, so the lifetime and share of a mode that is scattered mostly that way can be far off.", "Tunnelling between branches is in the conductivity, and is left out of the shares of the heat and of the medians.", "An element's sites are numbered in the order in which the structure lists them.", "Wavevectors q are in the reciprocal axes of the conventional cell.", "The vibrations are calculated without spin–orbit coupling, which can shift them with such heavy atoms.", "The remaining notes are on the crystal's structure and ground state.", "The gap in r²SCAN+rVV10 is typically 20 to 30% too narrow, by our tests.", "With spin–orbit coupling a gap in r²SCAN+rVV10 is usually too narrow, so it needn't be nearer the real one than the gap without."], "caution": "Some of these results are doubtful; see the notes after them.", "structure": {"cell": {"a": 8.087, "b": 13.494, "c": 5.981}, "sites": [["Tl", "8d", 0.1772, 0.079, 0.1879], ["Te", "4c", 0.3887, 0.25, 0.7431], ["S", "4c", 0.4242, 0.25, 0.3477], ["S", "8d", 0.0567, 0.1096, 0.6685]], "relaxed_in": "r²SCAN+rVV10", "starting_structure": "a measured one from the Crystallography Open Database"}, "values": {"conductivity_W_per_m_K": 0.6, "conductivity_by_axis_W_per_m_K": {"a": 0.57, "b": 0.57, "c": 0.67}, "isotopically_pure_conductivity_W_per_m_K": 0.61, "conductivity_in_100_nm_grains_W_per_m_K": 0.52, "conductivity_by_axis_within_one_100_nm_grain_W_per_m_K": {"a": 0.51, "b": 0.48, "c": 0.56}, "frequency_below_which_heat_is_carried_in_100_nm_grains_cm-1": {"50%": 23, "90%": 85}, "percent_of_heat_by_the_lowest_three_branches_in_100_nm_grains": 58, "lattice_thermal_diffusivity_mm2_per_s": 0.42, "isochoric_heat_capacity_MJ_per_m3_K": 1.45, "heat_carriers": {"median_free_path_nm": 14, "median_speed_km_per_s": 1.2, "median_lifetime_ps": 11, "percent_of_heat_capacity_that_carries_half_the_heat": 0.93}, "frequency_below_which_heat_is_carried_cm-1": {"50%": 20, "90%": 73}, "percent_of_heat_by_frequency_cm-1": {"0 to 20": 50, "20 to 40": 32, "40 to 60": 6, "60 to 80": 4, "80 to 100": 2, "100 to 120": 1, "120 to 140": 1, "over 140": 5}, "percent_of_heat_by_branch": {"1": 20, "2": 20, "3": 24, "4": 8, "5": 3, "6": 2, "7 to 72": 23}, "modes_that_carry_the_most_heat": [{"branch": 3, "at": "q = (0, 1/5, 0)", "equivalent_wavevectors": 2, "frequency_cm-1": 13, "speed_km_per_s": 2.5, "lifetime_ps": 53, "percent_of_heat": 4.5}, {"branch": 3, "at": "q = (0, 0, 1/9)", "equivalent_wavevectors": 2, "frequency_cm-1": 17, "speed_km_per_s": 2.6, "lifetime_ps": 35, "percent_of_heat": 4.3}, {"branch": 3, "at": "q = (0, 1/5, 1/9)", "equivalent_wavevectors": 4, "frequency_cm-1": 19, "speed_km_per_s": 2.4, "lifetime_ps": 22, "percent_of_heat": 3.4}, {"branch": 3, "at": "q = (1/7, 0, 1/9)", "equivalent_wavevectors": 4, "frequency_cm-1": 19, "speed_km_per_s": 2.2, "lifetime_ps": 17, "percent_of_heat": 2.5}, {"branch": 3, "at": "q = (1/7, 0, 0)", "equivalent_wavevectors": 2, "frequency_cm-1": 12, "speed_km_per_s": 2.0, "lifetime_ps": 33, "percent_of_heat": 2.2}, {"branch": 2, "at": "q = (1/7, 1/5, 1/9)", "equivalent_wavevectors": 8, "frequency_cm-1": 15, "speed_km_per_s": 1.5, "lifetime_ps": 18, "percent_of_heat": 2.1}, {"branch": 1, "at": "q = (0, 1/5, 1/9)", "equivalent_wavevectors": 4, "frequency_cm-1": 10, "speed_km_per_s": 1.5, "lifetime_ps": 29, "percent_of_heat": 1.8}, {"branch": 2, "at": "q = (1/7, 0, 1/9)", "equivalent_wavevectors": 4, "frequency_cm-1": 12, "speed_km_per_s": 1.4, "lifetime_ps": 28, "percent_of_heat": 1.6}], "heat_capacity_weighted_anharmonic_linewidth_percent_of_frequency": 5.7, "cubic_forces_at_classical_thermal_displacements_percent_of_harmonic": 22, "four_phonon_percent_of_heat_carrying_phonons_scattering": 16, "tunnelling_percent_of_conductivity": 23}, "ground_state": {"method": "r²SCAN+rVV10", "program": "dft", "energy_above_hull_meV_per_atom": 0, "magnetic_order": "none"}, "notes_on_the_results": {"notes": ["The conductivity would be 16% higher without four-phonon scattering, and unchanged in the relaxation-time approximation.", "Our own correction for the longest sound waves, which phono3py's mesh samples poorly, gives 10% of the conductivity.", "The grains' walls are taken to scatter every phonon. The conductivity in grains includes 0.14 W/(m K) of tunnelling, which was calculated again with the walls' scattering added to the modes' widths. The values by axis within one grain include tunnelling.", "Tunnelling isn't calculated again for the mean values without four-phonon scattering and with one isotope of each element, but is held at 0.14 W/(m K).", "By the fitted force constants, the lowest optical mode at Γ is 18 cm⁻¹, moving the atoms mostly along c, with 52% of its kinetic energy on Tl, 28% on Te and 20% on S (13% on S2); and the lowest mode of the waves that double the cell, at q = (0, 1/2, 0), is 10 cm⁻¹, moving the atoms mostly along c, with 62% of its kinetic energy on Tl, 21% on Te and 16% on S (11% on S2). Under 40 cm⁻¹ the fit can be off by tens of cm⁻¹, and can hide a weak instability. A mode can be low because its atoms are heavy, so these shares needn't show which atom is held most loosely.", "At 300 K its phonons are strongly damped. Heat then also shifts their frequencies, which is left out, and can change the value by a third or more.", "A separate calculation of its harmonic spectrum, by frozen waves, found no imaginary mode at its own wavevectors."]}, "run_times": {"this_property": ["Drawing of randomly displaced supercells: 2 s on 4 vCPUs (AMD EPYC).", "r²SCAN+rVV10 single point, 62 runs: from 13 s (72 atoms, 3 k-points) to 67 s (120 atoms, 2×2×2 k-mesh) on 16 vCPUs (AMD EPYC), summing to 25 min.", "r²SCAN DFPT permittivity and Born charges with their ground state (24 atoms, 24 k-points, further k-points of its own for the field's response): 1.9 min on 16 vCPUs (AMD EPYC).", "phono3py and FourPhonon, phonon Boltzmann transport with three-phonon scattering and randomly sampled four-phonon processes, after a fit of force constants to given forces (24 atoms, 315 three-phonon q-points): 7.8 min on 16 vCPUs (AMD EPYC).", "Together these used 9.1 vCPU-hours."]}}